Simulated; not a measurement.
{"material": "Cd(0001) on HfO₂(001) (tetragonal zirconia structure)", "family": "metal films on oxides and halides", "design": {"metal": "Cd(0001)", "substrate": "t-HfO2(001)"}, "interface": "Cd(0001) on HfO₂(001) (tetragonal zirconia structure)", "metal_structure": "hcp", "model": "A clean film on a clean face, at 0 K. It is strained to a common cell with at least six of its atoms to a layer, and never to a smaller one or a multiple of that, even where the two lattices match, so it usually meets the face at many different sites. The work of adhesion is the work to part them, or twice the metal's surface energy if that is less. The contact angle follows from it by the Young–Dupré equation.", "method": "r²SCAN+rVV10 with PAW at 450 eV, in the DFT code. The learned potential PET-MAD searched for the face's reconstruction and the film's placing, and DFT relaxed the lowest that it found, with the ceramic's lower half held and the film's outer layers rigid. There is no dipole correction. Each material's crystal and surface energy, and an insulator's band edges, were calculated once beforehand, and aren't among this design's timed runs.", "check_against_measurements": {"summary": "The work of adhesion was compared with published wetting, mostly read at second hand (Harding 1970, Ogino 1973, Li 1992, Gladkikh 2015, and others). Nearly all is of liquid drops, whose works were divided by 0.78, the median ratio of the liquids' measured tensions to the calculated surface energies. On 46 pairs, changes were 0.73 J/m² off, against 0.84 for predicting none, but changes of substrate alone were no better than predicting none, and Fe, Co and Ni on silica came out about 1 J/m² too low. So the least change is supported only for a change of metal. A single contact angle, fitted to all pairs, does better, at 0.60. Pairs that reacted in the laboratory were left out, though some are allowed here, such as Ti on MgO. The angle was not scored, and the height and the barrier are unchecked. Three pairs that were found later, on Y₂O₃ and BaTiO₃, were missed by 0.4 to 0.6 J/m², and leave those figures nearly as they are. Only 16 of the listed crystals were compared, so the rest are unchecked, as are films of Sb, Bi and compounds.", "properties": {"work of adhesion": {"bar": "missed, with an error in a change of 0.73 J/m² where at most 0.45 was allowed, and 73% of signs right where 80% were needed", "least_change_taken_as_resolved": "0.8 J/m²"}}, "failed": {"a work of adhesion's change between two substrates": "an error in a change of 0.68 J/m², against a bar of 0.45 and 0.60 for predicting no change"}}, "work_of_adhesion_J_per_m2": 0.49, "work_to_part_J_per_m2": 0.49, "work_to_part_before_sides_relax_J_per_m2": 0.53, "work_to_part_by_PET_MAD_J_per_m2": 0.36, "contact_angle_degrees": 86, "metal_surface_energy_J_per_m2": 0.46, "ceramic_surface_energy_mean_of_both_faces_J_per_m2": 1.74, "first_layer_above_highest_ceramic_atom_angstrom": 2.68, "first_layer_to_nearest_ceramic_atom": {"Cd–O": {"least_angstrom": 2.5, "mean_angstrom": 3.03}, "Cd–Hf": {"least_angstrom": 3.68, "mean_angstrom": 3.9}}, "area_angstrom2": 89.1, "film_principal_strains": [0.0286, -0.0538], "angle_as_laid_between_film_shortest_in_plane_bond_and_face_shortest_repeat_degrees": 11.3, "k_mesh": [3, 2, 1], "electron_barrier_with_HSE06_edges_eV": 1.25, "ceramic_HSE06_gap_on_its_mesh_eV": 6.36, "barrier_range_over_the_middle_atoms_eV": 0.28, "barrier_definition": "The bulk's HSE06 conduction edge, lined up on the electrostatic potential at the slab's middle atoms, less the slab's r²SCAN+rVV10 Fermi level. The range is the span of those atoms' line-ups. That span is between single sites of a thin, relaxed slab, and isn't the mean's error. In 101 test designs the innermost atoms alone moved the mean by at most about 0.25 eV.", "bulk_HSE06_and_r2SCAN_edges_seconds_on_16_CPUs": 11, "structure_relaxed_by_PET_MAD": {"cell_angstrom": [[3.569, 7.137, 0.0], [-10.706, 3.569, 0.0], [0.0, 0.0, 32.419]], "elements": ["O", "O", "O", "O", "O", "O", "O", "Hf", "Hf", "Hf", "Hf", "Hf", "Hf", "Hf", "O", "O", "O", "O", "O", "O", "O", "O", "O", "O", "O", "O", "O", "O", "Hf", "Hf", "Hf", "Hf", "Hf", "Hf", "Hf", "O", "O", "O", "O", "O", "O", "O", "O", "O", "O", "O", "O", "O", "O", "Hf", "Hf", "Hf", "Hf", "Hf", "Hf", "Hf", "O", "O", "O", "O", "O", "O", "O", "O", "O", "O", "O", "O", "O", "O", "Hf", "Hf", "Hf", "Hf", "Hf", "Hf", "Hf", "O", "O", "O", "O", "O", "O", "O", "Cd", "Cd", "Cd", "Cd", "Cd", "Cd", "Cd", "Cd", "Cd", "Cd", "Cd", "Cd", "Cd", "Cd", "Cd", "Cd", "Cd", "Cd", "Cd", "Cd", "Cd", "Cd", "Cd", "Cd", "Cd", "Cd", "Cd", "Cd", "Cd", "Cd", "Cd", "Cd", "Cd", "Cd", "Cd", "Cd", "Cd", "Cd", "Cd", "Cd", "Cd", "Cd", "Cd", "Cd", "Cd", "Cd", "Cd", "Cd"], "positions_angstrom": [[-5.413, 3.571, 5.5], [-5.413, 7.14, 5.5], [-1.844, 3.571, 5.5], [-1.844, 7.14, 5.5], [-8.982, 3.571, 5.5], [1.724, 3.571, 5.5], [1.724, 7.14, 5.5], [-7.2, 3.571, 6.44], [-7.2, 7.139, 6.44], [-3.631, 3.571, 6.44], [-3.631, 7.139, 6.44], [3.506, 7.139, 6.44], [-0.062, 3.571, 6.44], [-0.062, 7.139, 6.44], [-7.196, 5.355, 7.374], [-7.196, 8.924, 7.374], [-3.628, 5.355, 7.374], [-3.628, 8.924, 7.374], [-0.059, 1.786, 7.374], [-0.059, 5.355, 7.374], [-3.628, 1.786, 7.374], [-5.396, 3.57, 8.092], [-5.396, 7.139, 8.092], [-1.828, 3.57, 8.092], [-1.828, 7.139, 8.092], [-8.965, 3.57, 8.092], [1.741, 3.57, 8.092], [1.741, 7.139, 8.092], [-5.349, 5.355, 9.068], [-5.349, 8.923, 9.068], [-1.78, 5.355, 9.068], [-5.349, 1.786, 9.068], [-8.918, 5.355, 9.068], [1.788, 5.355, 9.068], [-1.78, 1.786, 9.068], [-7.137, 5.353, 10.091], [-7.137, 8.922, 10.091], [-3.569, 5.353, 10.091], [-3.569, 8.922, 10.091], [0.0, 1.784, 10.091], [0.0, 5.353, 10.091], [-3.569, 1.784, 10.091], [-5.363, 3.564, 10.732], [-5.364, 7.134, 10.732], [-1.796, 3.565, 10.736], [-1.795, 7.132, 10.739], [-8.933, 3.565, 10.738], [1.774, 3.564, 10.734], [1.774, 7.134, 10.732], [-7.135, 3.551, 11.675], [-7.136, 7.119, 11.676], [-3.569, 3.544, 11.677], [-3.572, 7.114, 11.676], [-10.707, 3.545, 11.677], [0.001, 3.549, 11.674], [0.003, 7.122, 11.675], [-7.328, 5.337, 12.691], [-7.353, 8.902, 12.686], [-3.795, 5.33, 12.684], [-3.776, 8.903, 12.686], [-0.213, 1.765, 12.686], [-0.198, 5.337, 12.69], [-3.78, 1.765, 12.688], [-5.592, 3.542, 13.437], [-5.575, 7.128, 13.435], [-2.01, 3.555, 13.443], [-2.027, 7.11, 13.451], [-9.151, 3.553, 13.449], [1.545, 3.543, 13.439], [1.555, 7.123, 13.437], [-5.451, 5.334, 14.291], [-5.432, 8.906, 14.322], [-1.869, 5.332, 14.33], [-1.905, 8.899, 14.321], [-9.036, 5.336, 14.328], [1.668, 5.335, 14.303], [-1.862, 1.768, 14.314], [-7.25, 5.37, 15.308], [-7.263, 8.892, 15.306], [-3.694, 5.305, 15.306], [-3.685, 8.91, 15.303], [-0.116, 1.761, 15.307], [-0.112, 5.353, 15.308], [-3.685, 1.776, 15.306], [-5.894, 13.826, 18.548], [-8.042, 11.706, 18.2], [-10.155, 9.585, 18.111], [-8.687, 14.622, 18.44], [-10.746, 12.575, 17.711], [-12.794, 10.574, 18.503], [-11.262, 15.643, 17.78], [-13.335, 13.546, 18.43], [-15.551, 11.36, 18.422], [-14.055, 16.397, 17.739], [-16.075, 14.345, 18.494], [-7.436, 8.747, 17.719], [-9.118, 8.436, 21.255], [-7.644, 13.464, 21.233], [-9.724, 11.395, 21.131], [-11.794, 9.316, 21.264], [-10.324, 14.361, 21.196], [-12.386, 12.298, 21.301], [-14.482, 10.188, 21.212], [-12.988, 15.275, 21.154], [-15.072, 13.176, 21.289], [-17.165, 11.083, 21.168], [-15.661, 16.152, 21.332], [-7.054, 10.485, 21.196], [-6.093, 13.779, 24.133], [-8.174, 11.697, 24.133], [-10.256, 9.616, 24.133], [-8.769, 14.671, 24.133], [-10.851, 12.59, 24.133], [-12.932, 10.508, 24.133], [-11.446, 15.563, 24.133], [-13.527, 13.482, 24.133], [-15.609, 11.4, 24.133], [-14.122, 16.456, 24.133], [-16.204, 14.374, 24.133], [-7.58, 8.724, 24.133], [-9.166, 8.327, 26.919], [-7.679, 13.383, 26.919], [-9.76, 11.301, 26.919], [-11.842, 9.219, 26.919], [-10.355, 14.275, 26.919], [-12.437, 12.193, 26.919], [-14.518, 10.111, 26.919], [-13.032, 15.167, 26.919], [-15.113, 13.085, 26.919], [-17.195, 11.004, 26.919], [-15.708, 16.059, 26.919], [-7.084, 10.409, 26.919]]}, "structure_relaxed_by_DFT": {"cell_angstrom": [[3.569, 7.137, 0.0], [-10.706, 3.569, 0.0], [0.0, 0.0, 32.419]], "elements": ["O", "O", "O", "O", "O", "O", "O", "Hf", "Hf", "Hf", "Hf", "Hf", "Hf", "Hf", "O", "O", "O", "O", "O", "O", "O", "O", "O", "O", "O", "O", "O", "O", "Hf", "Hf", "Hf", "Hf", "Hf", "Hf", "Hf", "O", "O", "O", "O", "O", "O", "O", "O", "O", "O", "O", "O", "O", "O", "Hf", "Hf", "Hf", "Hf", "Hf", "Hf", "Hf", "O", "O", "O", "O", "O", "O", "O", "O", "O", "O", "O", "O", "O", "O", "Hf", "Hf", "Hf", "Hf", "Hf", "Hf", "Hf", "O", "O", "O", "O", "O", "O", "O", "Cd", "Cd", "Cd", "Cd", "Cd", "Cd", "Cd", "Cd", "Cd", "Cd", "Cd", "Cd", "Cd", "Cd", "Cd", "Cd", "Cd", "Cd", "Cd", "Cd", "Cd", "Cd", "Cd", "Cd", "Cd", "Cd", "Cd", "Cd", "Cd", "Cd", "Cd", "Cd", "Cd", "Cd", "Cd", "Cd", "Cd", "Cd", "Cd", "Cd", "Cd", "Cd", "Cd", "Cd", "Cd", "Cd", "Cd", "Cd"], "positions_angstrom": [[-5.413, 3.571, 5.5], [-5.413, 7.14, 5.5], [-1.844, 3.571, 5.5], [-1.844, 7.14, 5.5], [-8.982, 3.571, 5.5], [1.724, 3.571, 5.5], [1.724, 7.14, 5.5], [-7.2, 3.571, 6.44], [-7.2, 7.139, 6.44], [-3.631, 3.571, 6.44], [-3.631, 7.139, 6.44], [3.506, 7.139, 6.44], [-0.062, 3.571, 6.44], [-0.062, 7.139, 6.44], [-7.196, 5.355, 7.374], [-7.196, 8.924, 7.374], [-3.628, 5.355, 7.374], [-3.628, 8.924, 7.374], [-0.059, 1.786, 7.374], [-0.059, 5.355, 7.374], [-3.628, 1.786, 7.374], [-5.396, 3.57, 8.092], [-5.396, 7.139, 8.092], [-1.828, 3.57, 8.092], [-1.828, 7.139, 8.092], [-8.965, 3.57, 8.092], [1.741, 3.57, 8.092], [1.741, 7.139, 8.092], [-5.349, 5.355, 9.068], [-5.349, 8.923, 9.068], [-1.78, 5.355, 9.068], [-5.349, 1.786, 9.068], [-8.918, 5.355, 9.068], [1.788, 5.355, 9.068], [-1.78, 1.786, 9.068], [-7.137, 5.353, 10.091], [-7.137, 8.922, 10.091], [-3.569, 5.353, 10.091], [-3.569, 8.922, 10.091], [0.0, 1.784, 10.091], [0.0, 5.353, 10.091], [-3.569, 1.784, 10.091], [-5.356, 3.571, 10.715], [-5.355, 7.137, 10.712], [-1.786, 3.569, 10.714], [-1.788, 7.139, 10.715], [-8.925, 3.57, 10.714], [1.781, 3.571, 10.717], [1.782, 7.137, 10.712], [-7.131, 3.58, 11.7], [-7.128, 7.142, 11.696], [-3.56, 3.57, 11.697], [-3.562, 7.139, 11.702], [-10.699, 3.569, 11.699], [0.006, 3.576, 11.704], [0.007, 7.145, 11.698], [-7.214, 5.364, 12.663], [-7.216, 8.921, 12.66], [-3.635, 5.351, 12.659], [-3.657, 8.93, 12.66], [-0.078, 1.786, 12.658], [-0.092, 5.363, 12.664], [-3.646, 1.789, 12.659], [-5.5, 3.577, 13.413], [-5.472, 7.136, 13.408], [-1.906, 3.568, 13.416], [-1.934, 7.148, 13.416], [-9.057, 3.576, 13.412], [1.627, 3.576, 13.419], [1.651, 7.14, 13.409], [-5.533, 5.358, 14.339], [-5.511, 8.924, 14.328], [-1.953, 5.357, 14.33], [-1.982, 8.931, 14.338], [-9.118, 5.358, 14.339], [1.606, 5.362, 14.34], [-1.957, 1.784, 14.337], [-7.318, 5.382, 15.254], [-7.294, 8.913, 15.248], [-3.729, 5.332, 15.254], [-3.742, 8.933, 15.27], [-0.174, 1.767, 15.269], [-0.169, 5.389, 15.265], [-3.747, 1.798, 15.247], [-5.999, 13.817, 18.149], [-8.097, 11.694, 17.896], [-10.218, 9.603, 17.78], [-8.718, 14.645, 18.162], [-10.792, 12.583, 17.742], [-12.853, 10.528, 18.179], [-11.351, 15.574, 17.748], [-13.458, 13.492, 18.016], [-15.549, 11.376, 18.06], [-14.075, 16.441, 17.738], [-16.136, 14.377, 18.171], [-7.501, 8.737, 17.752], [-9.101, 8.398, 20.861], [-7.621, 13.426, 20.792], [-9.706, 11.36, 20.833], [-11.77, 9.28, 20.807], [-10.311, 14.33, 20.853], [-12.368, 12.264, 20.843], [-14.472, 10.155, 20.798], [-12.972, 15.234, 20.787], [-15.051, 13.138, 20.818], [-17.149, 11.056, 20.811], [-15.636, 16.119, 20.859], [-7.041, 10.455, 20.783], [-6.049, 13.778, 23.543], [-8.131, 11.696, 23.543], [-10.212, 9.614, 23.543], [-8.725, 14.67, 23.543], [-10.807, 12.588, 23.543], [-12.889, 10.507, 23.543], [-11.402, 15.562, 23.543], [-13.484, 13.48, 23.543], [-15.565, 11.399, 23.543], [-14.078, 16.454, 23.543], [-16.16, 14.373, 23.543], [-7.536, 8.722, 23.543], [-9.122, 8.326, 26.329], [-7.635, 13.381, 26.329], [-9.717, 11.3, 26.329], [-11.798, 9.218, 26.329], [-10.312, 14.273, 26.329], [-12.393, 12.192, 26.329], [-14.475, 10.11, 26.329], [-12.988, 15.166, 26.329], [-15.07, 13.084, 26.329], [-17.151, 11.002, 26.329], [-15.664, 16.058, 26.329], [-7.04, 10.408, 26.329]]}, "run_times": ["search of a film's placings with PET-MAD (132 atoms): 147 s on 16 vCPUs (AMD EPYC).", "r²SCAN+rVV10 relaxation of a slab, 5 runs (48 to 132 atoms): 50 to 1,017 s each on 16 vCPUs (AMD EPYC).", "r²SCAN+rVV10 levels of a slab (132 atoms): 105 s on 16 vCPUs (AMD EPYC)."]}